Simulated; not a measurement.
{"material": "amorphous Si₇₀C₂₂N₈ at 2.622 g/cm³", "family": "covalent amorphous films", "design": {"base": "Si", "second": "N", "second_percent": 8, "third": "C", "third_percent": 22, "fourth": null, "fourth_percent": 0, "packing": 105}, "nominal_atomic_percent": {"C": 22.0, "N": 8.0, "Si": 70.0}, "method": "One cell of this glass, which learned potentials quenched from the melt and DFT then relaxed. One cell's values scatter about the glass's. Springs hindered gas molecules from forming while it was hot, and where there is Si they also hinder any O from bonding to C or H. The density is an input. So fast a quench leaves far more dangling bonds than a real film has, and the composition may really crystallise or unmix. VASP then calculated the cells in r²SCAN+rVV10 at one k-point, without spin. A cell counts as relaxed if no force is over 0.15 eV/Å. A learned potential proposes how the ions follow a strain or a field, and directions in which it slides are pinned. That can leave one cell's modulus a fifth too high. The moduli are Voigt's averages, an upper bound. Neighbours are counted within 0.4 Å of the sum of their covalent radii but not across four-membered rings, and their means are over the atoms other than hydrogen. The mean bond length averages each kind of bond's median, and leaves out bonds to hydrogen. The formation energy is from the elements' crystals and molecules, whose runs had their own cutoff and k-meshes, with no correction. The electrons' responses are plain r²SCAN's. The spectrum is of independent electrons on a finer mesh, with the empty bands raised by HSE06's shift. The index is at 633 nm, from ε∞ in a finite field, with that spectrum's dispersion. A defect's absorption can pull a cell's index below √ε∞.", "check_against_measurements": {"summary": "Against measurements on deposited films, at their measured densities, this method's mean error, and its root-mean-square error in a change, were: Young's modulus 15% high and 31% (9 cases, and 4 with no value); index 31% high and 76% (10 cases, and 7 with no value); dielectric constant κ 4% low and 23% (13 cases, and 1 with no value). Over amorphous materials of all sorts, they were 1% high and 2% for 50 bond lengths, and 1% high and 13% for 53 coordination numbers. The index did no better than predicting no change. No formation energy or thermal conductivity was compared.", "properties": {"Young's modulus": {"bar": "missed, with an error in a change of 31%, against a bar of 22% and 143% for predicting no change", "least_change_taken_as_resolved": "37%"}, "dielectric constant κ": {"bar": "missed, with an error in a change of 23%, against a bar of 15% and 40% for predicting no change", "least_change_taken_as_resolved": "27%"}, "mean bond length": {"bar": "missed, with an error in a change of 2.7% among films, against a bar of 2% and 22% for predicting no change", "least_change_taken_as_resolved": "4%"}, "mean coordination number": {"bar": "missed, with an error in a change of 13% (15% among films), against a bar of 10% and 69% for predicting no change", "least_change_taken_as_resolved": "17%"}}, "failed": {"refractive index": "an error in a change of 76%, against a bar of 3.5% and 18% for predicting no change"}}, "atoms_in_the_cell": {"C": 22, "N": 8, "Si": 70}, "density_g_per_cm3": 2.622, "youngs_modulus_gpa": 174.836, "mean_coordination": 3.9, "mean_bond_length_angstrom": 2.095, "formation_energy_ev_per_atom": 0.067, "pressure_gpa": -3.008, "bulk_modulus_gpa": 105.239, "shear_modulus_gpa": 71.472, "hse06_gap_between_levels_at_gamma_ev": 0.38, "failures": ["It gave no response to a field. Its gap in r²SCAN is under 0.25 eV, which is too narrow for a finite field."], "structure_from_the_learned_potential": {"cubic_cell_side_angstrom": 11.405, "positions_angstrom": {"C": [[4.065, 9.271, 4.267], [0.85, 5.126, 3.495], [4.135, 11.231, 11.084], [6.651, 7.872, 5.507], [2.689, 8.654, 9.877], [6.236, 5.6, 3.588], [11.205, 10.47, 6.589], [3.151, 9.501, 1.528], [2.722, 0.261, 5.802], [2.948, 3.653, 1.549], [5.176, 7.643, 8.276], [5.739, 5.455, 0.519], [3.48, 6.576, 2.461], [4.727, 10.904, 8.244], [4.016, 0.735, 2.935], [1.724, 11.277, 8.749], [2.602, 8.968, 6.95], [3.712, 3.887, 4.17], [1.544, 0.854, 1.155], [6.13, 8.284, 2.181], [7.738, 7.528, 10.471], [3.86, 6.538, 5.634]], "N": [[0.644, 7.806, 1.901], [3.44, 5.839, 10.524], [1.447, 10.633, 3.408], [1.578, 7.834, 4.369], [3.559, 2.077, 9.141], [1.479, 2.188, 3.773], [4.973, 8.163, 11.042], [8.624, 7.229, 3.321]], "Si": [[2.988, 8.165, 5.314], [9.858, 0.935, 3.872], [6.925, 8.352, 8.838], [1.697, 2.639, 0.529], [0.46, 5.441, 5.374], [10.827, 7.211, 0.726], [4.247, 8.411, 2.569], [10.593, 4.475, 2.791], [10.07, 0.416, 6.196], [9.197, 1.602, 0.159], [9.615, 10.725, 0.451], [6.724, 10.13, 1.939], [10.092, 4.318, 10.187], [6.955, 2.184, 0.29], [1.907, 7.9, 8.311], [3.323, 3.563, 5.986], [6.275, 7.365, 0.418], [9.104, 6.072, 2.057], [4.484, 2.515, 7.711], [10.949, 8.223, 8.987], [4.402, 9.237, 7.513], [6.69, 4.677, 6.725], [4.486, 0.51, 6.622], [9.352, 8.577, 10.793], [1.224, 9.816, 9.824], [8.662, 5.686, 7.444], [0.569, 1.423, 8.878], [6.046, 11.385, 11.21], [4.347, 5.632, 3.957], [9.726, 8.488, 3.689], [11.351, 2.205, 6.816], [3.274, 0.027, 1.353], [8.035, 0.991, 7.704], [5.466, 6.726, 6.597], [0.145, 6.133, 10.071], [11.395, 7.667, 5.115], [2.509, 5.602, 6.73], [5.571, 9.436, 5.476], [1.347, 9.457, 2.011], [3.841, 5.371, 0.85], [3.737, 9.366, 11.203], [0.514, 10.825, 0.405], [3.051, 10.905, 4.118], [0.774, 0.817, 2.937], [6.545, 10.788, 8.919], [5.864, 0.433, 3.32], [10.787, 3.285, 0.782], [8.955, 10.478, 2.685], [9.299, 3.31, 4.332], [8.223, 5.722, 9.838], [7.037, 4.078, 4.48], [6.497, 2.633, 2.559], [3.513, 0.337, 9.369], [6.933, 7.315, 3.707], [2.227, 5.263, 9.37], [9.728, 1.993, 9.355], [4.198, 2.67, 2.743], [4.053, 7.341, 9.823], [6.603, 3.012, 8.332], [6.541, 4.27, 10.55], [1.626, 6.782, 2.96], [6.498, 0.173, 5.553], [10.391, 8.875, 6.793], [6.864, 4.971, 1.937], [2.073, 3.771, 3.258], [10.221, 4.163, 6.349], [1.813, 1.912, 5.495], [8.149, 7.946, 6.752], [2.135, 2.92, 9.683], [1.63, 10.608, 6.953]]}}, "structure_relaxed_by_dft": {"cubic_cell_side_angstrom": 11.405, "positions_angstrom": {"C": [[4.063, 9.283, 4.239], [0.865, 5.13, 3.535], [4.135, 11.234, 11.089], [6.67, 7.885, 5.492], [2.693, 8.64, 9.839], [6.237, 5.619, 3.581], [11.194, 10.524, 6.672], [3.126, 9.491, 1.512], [2.726, 0.288, 5.803], [2.947, 3.649, 1.556], [5.17, 7.645, 8.263], [5.735, 5.441, 0.505], [3.482, 6.573, 2.444], [4.755, 10.931, 8.217], [3.983, 0.742, 2.918], [1.751, 11.28, 8.771], [2.6, 9.001, 6.914], [3.729, 3.873, 4.181], [1.513, 0.838, 1.161], [6.124, 8.285, 2.163], [7.738, 7.52, 10.457], [3.853, 6.549, 5.625]], "N": [[0.625, 7.765, 1.87], [3.457, 5.823, 10.479], [1.426, 10.624, 3.414], [1.581, 7.857, 4.318], [3.583, 2.083, 9.143], [1.473, 2.189, 3.779], [4.965, 8.162, 11.04], [8.625, 7.229, 3.268]], "Si": [[2.987, 8.184, 5.283], [9.841, 0.931, 3.928], [6.919, 8.371, 8.836], [1.696, 2.625, 0.529], [0.454, 5.52, 5.408], [10.829, 7.156, 0.677], [4.231, 8.41, 2.552], [10.612, 4.46, 2.835], [10.034, 0.468, 6.286], [9.225, 1.548, 0.265], [9.6, 10.659, 0.511], [6.699, 10.134, 1.892], [10.065, 4.268, 10.221], [6.992, 2.175, 0.325], [1.876, 7.952, 8.245], [3.313, 3.575, 5.996], [6.267, 7.361, 0.406], [9.109, 6.019, 2.045], [4.487, 2.534, 7.705], [10.955, 8.155, 8.966], [4.397, 9.256, 7.5], [6.715, 4.702, 6.747], [4.512, 0.544, 6.59], [9.365, 8.563, 10.771], [1.226, 9.815, 9.823], [8.694, 5.732, 7.428], [0.588, 1.419, 8.886], [6.044, 11.381, 11.21], [4.339, 5.628, 3.947], [9.718, 8.486, 3.636], [11.356, 2.24, 6.83], [3.258, 0.018, 1.349], [8.13, 0.997, 7.882], [5.468, 6.733, 6.584], [0.135, 6.064, 10.002], [11.391, 7.725, 5.063], [2.505, 5.586, 6.746], [5.57, 9.453, 5.458], [1.337, 9.435, 2.025], [3.827, 5.362, 0.835], [3.722, 9.363, 11.192], [0.495, 10.804, 0.408], [3.032, 10.912, 4.124], [0.752, 0.814, 2.957], [6.557, 10.794, 8.935], [5.801, 0.388, 3.273], [10.788, 3.264, 0.826], [8.889, 10.509, 2.736], [9.308, 3.296, 4.361], [8.217, 5.706, 9.811], [7.067, 4.111, 4.493], [6.484, 2.652, 2.603], [3.536, 0.341, 9.371], [6.93, 7.334, 3.689], [2.232, 5.208, 9.343], [9.756, 1.921, 9.454], [4.19, 2.665, 2.748], [4.073, 7.342, 9.811], [6.609, 3.014, 8.321], [6.553, 4.241, 10.535], [1.64, 6.764, 2.941], [6.526, 0.189, 5.476], [10.41, 8.899, 6.785], [6.831, 4.961, 1.934], [2.081, 3.768, 3.267], [10.237, 4.206, 6.365], [1.812, 1.924, 5.507], [8.157, 7.974, 6.751], [2.14, 2.897, 9.699], [1.643, 10.652, 6.963]]}}, "run_times": ["melt and quenches on learned NEPs in LAMMPS, and an anneal on PET-MAD-S 1.6, 6 runs (100 atoms): 4,437 to 4,731 s each on 4 vCPUs (AMD EPYC).", "r²SCAN+rVV10 relaxation in VASP, 6 runs (100 atoms): 307 to 696 s each on 16 vCPUs (AMD EPYC, Intel Xeon).", "r²SCAN response to a field in VASP, 2 runs (100 atoms): 1,334 to 2,038 s each on 16 vCPUs (AMD EPYC).", "r²SCAN+rVV10 force constants in VASP, 2 runs (100 atoms): 580 to 822 s each on 16 vCPUs (AMD EPYC).", "r²SCAN+rVV10 elastic constants in VASP, 6 runs (100 atoms): 672 to 965 s each on 16 vCPUs (AMD EPYC, Intel Xeon).", "HSE06 levels in VASP, 4 runs (100 atoms): 89 to 121 s each on 16 vCPUs (AMD EPYC, Intel Xeon).", "r²SCAN optical spectrum in VASP, 4 runs (100 atoms): 275 to 585 s each on 16 vCPUs (AMD EPYC, Intel Xeon).", "r²SCAN response to a field in VASP, with no result, 2 runs: 61 to 94 s each on 16 vCPUs (AMD EPYC)."]}